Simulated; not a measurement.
{"formula": "LiYCl4", "space_group": "I4_1/a", "property": "effective masses", "method": {"name": "r²SCAN without spin–orbit coupling or phonons, as the bare bands' conductivity masses, averaged over each edge's carriers at 300 K", "program": "The DFT code and BoltzTraP2 26.3.1"}, "notes": ["A carrier's mass is the harmonic mean over directions.", "The distance to the next band is the least at one k-point, among the states within 0.1 eV of the edge.", "Coordinates of k are in the reciprocal axes of the conventional cell.", "The remaining notes are on the crystal's structure and ground state.", "The gap of a halide in r²SCAN is typically 25 to 35% too narrow, by our tests."], "caution": "Some of these results are doubtful; see the notes after them.", "values": {"electron_mass_mₑ": 5.2, "electron_masses_by_direction_mₑ": {"in the ab plane": 11, "along c": 2.5}, "electron_density_of_states_mass_mₑ": 8.9, "effective_density_of_conduction_states_at_300_K_per_cm3": 6.6e+20, "conduction_bottom_at": "near k = (0, 0, 0.83)", "distance_to_the_next_conduction_band_eV": 0.0, "hole_mass_mₑ": 2.9, "hole_masses_by_direction_mₑ": {"in the ab plane": 7.9, "along c": 1.2}, "hole_density_of_states_mass_mₑ": 8.9, "effective_density_of_valence_states_at_300_K_per_cm3": 6.6e+20, "valence_top_at": "near k = (0.2, 0.16, 1)", "distance_to_the_next_valence_band_eV": 0.0}, "structure": {"origin_choice": 2, "cell": {"a": 6.427, "c": 13.097}, "sites": [["Li", "4a", 0, 0.25, 0.125], ["Y", "4b", 0, 0.25, 0.625], ["Cl", "16f", 0.1717, 0.034, 0.7958]], "relaxed_in": "r²SCAN", "starting_structure": "a calculated one from the Open Quantum Materials Database"}, "ground_state": {"method": "r²SCAN", "program": "dft", "energy_above_hull_meV_per_atom": 10, "magnetic_order": "none"}, "notes_on_the_results": {"notes": ["HSE06 puts the valence top at Γ, so the holes' masses may differ from these.", "The remaining notes are on the crystal's structure and ground state.", "An estimate puts this formula's other structure higher. It rests on a stored DFT result in the DFT code's r²SCAN+rVV10, shifted by a fit to the scale of the DFT code's r²SCAN. Only the shift depends on a structure that a learned potential relaxed."], "on_the_method": {"known_error": "We have no test on bands as narrow as its electrons', whose masses depend strongly on the functional, and whose real carriers often hop as small polarons, while in our tests the holes' masses of nine semiconductors were 13% off HSE06's."}}, "run_times": {"this_property": ["r²SCAN single point with band energies, 3 runs (12 atoms, 32 k-points): from 6 s (bands at 21 k-points) to 19 s (bands at 34 k-points) on 4 vCPUs (Intel Xeon), summing to 33 s.", "r²SCAN single point with band energies, 4 runs (12 atoms, 32 k-points): from 6 s (bands at 254 k-points) to 15 s (bands at 320 k-points) on 16 vCPUs (AMD EPYC), summing to 37 s.", "BoltzTraP2, band interpolation and Boltzmann transport (12 atoms, 10 bands, 506 irreducible k-points): 24 s on 4 vCPUs (Intel Xeon).", "Together these used 14 vCPU-minutes."]}}